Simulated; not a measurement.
{"material": "amorphous SiO₂/largely crystalline HfO₂ with an oxide layer of 75% Na and 25% Li", "family": "dipole layers between amorphous silica and largely crystalline hafnia", "design": {"dopant": "Li", "codopant": "Na", "share": 75}, "added_cations_1e14_per_cm2": {"Li": 1.81, "Na": 5.44}, "method": "Learned potentials made this structure. NEP89 quenched the two films, and PET-MAD relaxed them, and then, with every mass set to 25 u, melted the middle of the stack at 5000 K, held it at 3200 K for 4.5 ps, cooled it to 1400 K in 9 ps and then to 100 K, and relaxed it. r²SCAN at 500 eV (PAW, Γ point, dipole correction) then relaxed it for up to 12 steps, towards 0.12 eV/Å. Atoms tagged 0 stayed where the potentials put them, and those tagged 2 moved as one body. The undoped stacks' and crystalline oxides' values were calculated beforehand in the DFT code, with the same PAW files. A threshold shift is the vacuum step of a blank, which is the same stack with a layer of HfO₂, less this stack's.", "check_against_measurements": "This method missed its check: for six elements, differences between mean shifts were 0.32 V off, where 0.25 was allowed and predicting no change gives 0.44. That supports a large change's direction, and not its size. The other quantities are unchecked. No measured shift was compared for Li. No measured shift was compared for Na.", "limits": "There is no silicon channel, gate metal or fixed charge, and the layer was put at the interface by hand. The potentials have no explicit long-range electrostatics. PET-MAD's energies favour large dipoles more than r²SCAN's do, so it probably exaggerates differences between layers. The slab's free faces can set its gap. The melt's height is fixed by an assumed volume for each oxide, which the added thickness mostly repeats.", "note": "This is one small glass. Its step scatters from glass to glass by 0.6 to 1.2 V, depending on the layer, so only the mean of many is a prediction. A state's shares are as the DFT code divides it among the atoms, and another division would give other shares.", "zero_of_the_shifts": "The blank only adds HfO₂ to HfO₂, which should shift nothing, yet its vacuum step lies 0.26 ± 0.05 V from that of the stack with no layer, for an unknown cause. So the zero of these shifts is unsure by about that much, and those from the blank were mostly more negative than the measured ones.", "threshold_shift_of_all_cells_V": {"mean": -1.454, "standard_error": 0.088, "cells": 125, "mean_from_the_stack_with_no_layer": -1.189}, "r2SCAN": {"vacuum_step_hafnia_less_silica_eV": 0.53, "slab_gap_eV": 3.658, "highest_filled_state_shares": {"Si": 0.0, "O": 0.94, "Hf": 0.06, "Na": 0.0, "Li": 0.0}, "lowest_empty_state_shares": {"Si": 0.21, "O": 0.69, "Hf": 0.01, "Na": 0.08, "Li": 0.01}, "threshold_shift_V": -2.135, "largest_force_left_eV_per_angstrom": 0.283, "dopants": {"Li": {"effective_coordination_number": 2.88, "oxygen_bond_angstrom": 1.93, "share_of_its_oxygens_on_Si": 0.6, "share_of_its_oxygens_on_Hf": 0.4}, "Na": {"effective_coordination_number": 4.0, "oxygen_bond_angstrom": 2.343, "share_of_its_oxygens_on_Si": 0.74, "share_of_its_oxygens_on_Hf": 0.52}}, "Si_O_Si_bridges": 41, "oxygens_on_one_Si": 14, "O_O_bonds": 0}, "structure_from_the_learned_potentials": {"cell_angstrom": [10.5, 10.5, 28.0], "elements": "Si Si O O Si O O Si O Si Si Si O O O O Si Si O O O O Si O O O O O Si O Si O O O O O Si O Si O Si O O O O O O O O O Si O Si Si Si Si O Si O O O O O Si Si O O O O O O Si O Hf O Hf O O O O O O O O O Hf O Hf Hf O O O O O O Hf Hf O Hf Hf O O O O O O Hf Hf O Hf Hf Hf O O Hf O Hf O O Hf O Hf O O Hf Hf O Hf O O O O O O Hf O O O O Hf O Hf O O O Na Na Na Na Li Na Li Na O O O", "tags": "011000010001101000101101010110100101011010111000000101110001111011010101222121111121211212211212111121122221112122212222222212112221112211221111111111111111", "positions_angstrom": [[4.136, 7.156, 6.453], [7.292, 0.605, 11.452], [8.205, 1.304, 12.622], [8.192, 3.64, 8.771], [0.783, 10.255, 6.105], [3.46, 0.611, 9.137], [5.888, 6.121, 8.671], [3.713, 6.592, 11.733], [10.328, 5.417, 8.05], [1.398, 2.364, 6.598], [1.23, 7.497, 6.024], [7.115, 7.335, 16.164], [8.019, 9.695, 11.055], [1.045, 3.868, 6.174], [2.476, 2.888, 10.084], [9.166, 0.664, 8.97], [3.33, 0.616, 7.529], [4.938, 7.411, 9.068], [4.584, 6.429, 13.024], [4.761, 0.127, 6.99], [2.416, 0.884, 15.816], [7.382, 3.502, 14.091], [5.347, 4.935, 7.649], [3.224, 0.994, 11.772], [4.253, 4.158, 8.559], [8.377, 8.266, 16.67], [7.31, 9.97, 7.206], [0.89, 6.374, 10.254], [8.833, 8.179, 10.843], [4.71, 5.647, 6.334], [8.272, 2.98, 10.215], [0.608, 2.029, 7.979], [0.932, 1.259, 5.469], [1.062, 0.704, 10.257], [3.703, 7.352, 8.012], [3.378, 5.173, 10.938], [5.804, 9.42, 7.274], [4.827, 2.967, 11.109], [8.39, 2.924, 12.993], [8.168, 1.87, 6.824], [10.476, 1.503, 9.345], [9.794, 10.191, 6.701], [5.772, 0.602, 12.059], [7.277, 1.693, 10.241], [2.341, 7.423, 12.042], [0.265, 6.257, 5.581], [1.03, 7.616, 7.653], [5.348, 8.243, 6.206], [2.071, 10.156, 7.123], [5.714, 8.797, 8.778], [7.937, 3.423, 7.198], [9.886, 2.626, 10.357], [8.584, 0.428, 7.448], [2.598, 1.263, 10.324], [3.822, 3.849, 10.131], [0.781, 7.076, 11.791], [6.418, 3.913, 7.021], [10.377, 4.962, 6.487], [2.784, 7.264, 5.596], [4.538, 7.469, 10.613], [10.314, 8.421, 11.631], [8.016, 3.784, 11.6], [1.97, 8.723, 15.134], [0.256, 6.779, 8.818], [4.594, 1.778, 12.282], [7.952, 7.166, 11.666], [2.973, 2.084, 6.9], [9.413, 7.712, 9.341], [0.846, 8.879, 5.254], [0.162, 6.093, 12.875], [8.918, 4.305, 6.243], [1.369, 10.188, 15.337], [3.882, 0.257, 22.682], [0.002, 7.254, 21.219], [6.368, 2.005, 20.919], [7.636, 3.568, 16.154], [6.366, 5.504, 20.926], [4.112, 4.584, 16.425], [0.381, 0.488, 14.335], [4.402, 2.33, 13.759], [3.322, 7.222, 17.43], [0.95, 6.264, 16.318], [1.116, 9.003, 20.926], [9.622, 4.187, 15.796], [1.114, 5.505, 20.932], [7.688, 5.587, 18.908], [9.951, 3.017, 13.326], [2.589, 2.005, 22.311], [4.642, 8.731, 18.27], [9.13, 3.753, 22.687], [9.091, 2.01, 20.723], [3.528, 2.104, 17.705], [5.287, 0.162, 18.938], [3.844, 2.012, 20.727], [2.812, 9.584, 18.049], [0.001, 3.755, 21.216], [1.862, 0.821, 17.93], [7.655, 7.487, 19.153], [0.118, 2.408, 15.199], [5.484, 2.095, 18.334], [6.366, 9.004, 20.923], [6.986, 5.776, 16.879], [0.532, 2.334, 17.241], [3.842, 9.003, 20.73], [3.88, 3.754, 22.685], [9.088, 5.504, 20.73], [2.588, 5.503, 22.315], [1.462, 7.972, 17.147], [2.1, 4.818, 18.488], [8.937, 8.853, 18.545], [2.588, 9.003, 22.314], [9.273, 1.882, 18.47], [9.13, 0.257, 22.677], [9.129, 7.254, 22.689], [7.837, 9.003, 22.311], [5.103, 7.008, 19.137], [0.005, 0.255, 21.21], [6.689, 3.753, 22.736], [3.839, 5.504, 20.729], [7.839, 2.005, 22.307], [3.879, 7.254, 22.684], [5.254, 0.255, 21.212], [6.691, 0.256, 22.737], [1.439, 3.753, 22.743], [0.392, 4.644, 17.512], [7.837, 5.503, 22.314], [5.223, 3.953, 19.087], [3.649, 2.814, 15.685], [1.442, 0.256, 22.737], [1.439, 7.256, 22.746], [6.689, 7.255, 22.739], [5.831, 2.338, 16.377], [0.219, 7.903, 18.733], [7.574, 3.229, 18.221], [5.251, 3.754, 21.211], [9.091, 9.001, 20.728], [10.195, 3.594, 19.177], [9.354, 5.702, 18.055], [1.117, 2.006, 20.923], [5.252, 7.252, 21.213], [0.564, 9.97, 16.776], [3.894, 5.402, 18.314], [7.229, 7.113, 14.572], [8.132, 0.208, 18.382], [0.198, 0.465, 19.109], [3.753, 6.742, 15.152], [7.431, 10.45, 16.197], [0.673, 4.132, 11.685], [10.375, 0.122, 12.284], [0.505, 5.445, 14.681], [6.142, 8.142, 12.773], [8.794, 6.888, 13.415], [6.528, 5.356, 12.967], [8.716, 1.868, 16.181], [5.808, 8.304, 16.643], [1.812, 3.478, 15.094]]}, "structure_after_r2SCAN": {"cell_angstrom": [10.5, 10.5, 28.0], "elements": "Si Si O O Si O O Si O Si Si Si O O O O Si Si O O O O Si O O O O O Si O Si O O O O O Si O Si O Si O O O O O O O O O Si O Si Si Si Si O Si O O O O O Si Si O O O O O O Si O Hf O Hf O O O O O O O O O Hf O Hf Hf O O O O O O Hf Hf O Hf Hf O O O O O O Hf Hf O Hf Hf Hf O O Hf O Hf O O Hf O Hf O O Hf Hf O Hf O O O O O O Hf O O O O Hf O Hf O O O Na Na Na Na Li Na Li Na O O O", "tags": "011000010001101000101101010110100101011010111000000101110001111011010101222121111121211212211212111121122221112122212222222212112221112211221111111111111111", "positions_angstrom": [[4.136, 7.156, 6.453], [7.437, 0.534, 11.384], [8.33, 1.186, 12.586], [8.192, 3.64, 8.771], [0.783, 10.255, 6.105], [3.46, 0.611, 9.137], [5.888, 6.121, 8.671], [3.829, 6.503, 11.741], [10.328, 5.417, 8.05], [1.398, 2.364, 6.598], [1.23, 7.497, 6.024], [8.004, 7.008, 16.078], [8.192, 9.664, 10.965], [1.045, 3.868, 6.174], [2.499, 2.861, 10.099], [9.166, 0.664, 8.97], [3.33, 0.616, 7.529], [4.938, 7.411, 9.068], [4.781, 6.251, 12.958], [4.761, 0.127, 6.99], [3.418, 0.503, 15.538], [7.904, 3.407, 14.135], [5.347, 4.935, 7.649], [3.334, 0.979, 11.761], [4.253, 4.158, 8.559], [9.398, 7.819, 16.42], [7.31, 9.97, 7.206], [0.961, 6.349, 10.204], [8.943, 8.156, 10.816], [4.71, 5.647, 6.334], [8.367, 2.987, 10.213], [0.608, 2.029, 7.979], [0.932, 1.259, 5.469], [1.091, 0.659, 10.26], [3.703, 7.352, 8.012], [3.443, 5.087, 10.957], [5.804, 9.42, 7.274], [4.935, 2.858, 10.929], [8.739, 2.77, 12.944], [8.168, 1.87, 6.824], [10.508, 1.461, 9.341], [9.794, 10.191, 6.701], [5.882, 0.438, 11.857], [7.385, 1.697, 10.246], [2.438, 7.284, 12.072], [0.265, 6.257, 5.581], [1.03, 7.616, 7.653], [5.348, 8.243, 6.206], [2.071, 10.156, 7.123], [5.714, 8.797, 8.778], [7.937, 3.423, 7.198], [9.982, 2.652, 10.274], [8.584, 0.428, 7.448], [2.621, 1.241, 10.35], [3.867, 3.793, 10.112], [0.88, 6.992, 11.766], [6.418, 3.913, 7.021], [10.377, 4.962, 6.487], [2.784, 7.264, 5.596], [4.539, 7.437, 10.6], [10.436, 8.35, 11.601], [8.241, 3.721, 11.646], [2.894, 8.427, 14.822], [0.256, 6.779, 8.818], [4.803, 1.669, 12.095], [8.044, 7.114, 11.55], [2.973, 2.084, 6.9], [9.478, 7.737, 9.294], [0.846, 8.879, 5.254], [0.245, 5.964, 12.793], [8.918, 4.305, 6.243], [2.296, 9.893, 15.03], [5.092, -0.132, 22.442], [1.212, 6.866, 20.979], [7.578, 1.616, 20.679], [8.414, 3.262, 16.113], [7.576, 5.115, 20.686], [5.145, 4.264, 16.084], [1.284, 0.268, 14.109], [4.915, 2.286, 13.555], [4.366, 6.898, 17.185], [1.918, 5.962, 16.024], [2.327, 8.614, 20.687], [10.369, 3.913, 15.606], [2.325, 5.116, 20.692], [8.962, 5.229, 18.724], [10.343, 2.659, 13.094], [3.799, 1.617, 22.071], [5.587, 8.392, 18.162], [10.341, 3.365, 22.448], [10.302, 1.621, 20.483], [4.197, 1.817, 17.571], [6.326, -0.226, 18.757], [5.054, 1.623, 20.487], [3.781, 9.274, 17.832], [1.212, 3.366, 20.976], [2.69, 0.407, 17.636], [8.816, 7.129, 18.962], [0.718, 2.148, 14.957], [6.042, 1.679, 18.26], [7.577, 8.615, 20.684], [7.941, 5.453, 16.814], [1.247, 1.815, 16.932], [5.053, 8.614, 20.49], [5.09, 3.365, 22.445], [10.299, 5.115, 20.491], [3.798, 5.114, 22.076], [2.502, 7.654, 16.86], [3.24, 4.543, 18.135], [10.034, 8.503, 18.286], [3.798, 8.614, 22.074], [10.243, 1.554, 18.382], [10.341, -0.132, 22.438], [10.339, 6.866, 22.449], [9.047, 8.614, 22.072], [6.193, 6.658, 18.908], [1.215, -0.134, 20.97], [7.9, 3.364, 22.497], [5.05, 5.115, 20.489], [9.049, 1.617, 22.068], [5.089, 6.865, 22.444], [6.465, -0.134, 20.973], [7.902, -0.132, 22.497], [2.65, 3.364, 22.503], [1.543, 4.213, 17.2], [9.047, 5.114, 22.074], [6.287, 3.56, 18.829], [4.412, 2.492, 15.542], [2.652, -0.133, 22.497], [2.649, 6.868, 22.507], [7.899, 6.866, 22.5], [6.634, 1.938, 16.383], [1.333, 7.591, 18.458], [8.806, 3.031, 18.1], [6.461, 3.365, 20.972], [10.301, 8.612, 20.489], [11.476, 3.197, 18.928], [10.577, 5.352, 17.804], [2.327, 1.618, 20.684], [6.462, 6.864, 20.973], [1.5, 9.591, 16.478], [5.052, 5.105, 18.043], [7.804, 6.718, 14.509], [9.208, -0.149, 18.149], [1.2, 0.031, 18.905], [3.852, 5.937, 14.929], [8.123, 10.174, 16.184], [0.86, 4.086, 11.564], [10.506, 0.005, 12.375], [0.428, 5.717, 14.887], [6.429, 7.815, 13.013], [8.881, 6.363, 13.046], [6.362, 4.931, 13.828], [9.414, 1.557, 15.742], [6.853, 8.1, 16.616], [2.557, 3.186, 15.238]]}, "run_times": ["melt and quench of 2 cells with the learned potential PET-MAD, 64 runs (156 atoms): 2,071 to 7,393 s each on 4 vCPUs (AMD EPYC, Intel Xeon).", "r²SCAN relaxation, 126 runs (156 atoms): 105 to 1,042 s each on 16 vCPUs (AMD EPYC, Intel Xeon).", "HSE06 single point, 4 runs (156 atoms): 309 to 415 s each on 16 vCPUs (AMD EPYC)."]}